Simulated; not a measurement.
{"material": "Ta(110) on ZrO₂(001) (baddeleyite structure)", "family": "metal films on oxides and halides", "design": {"metal": "Ta(110)", "substrate": "ZrO2(001)"}, "interface": "Ta(110) on ZrO₂(001) (baddeleyite structure)", "metal_structure": "bcc", "model": "A clean film on a clean face, at 0 K. It is strained to a common cell with at least six of its atoms to a layer, and never to a smaller one or a multiple of that, even where the two lattices match, so it usually meets the face at many different sites. The work of adhesion is the work to part them, or twice the metal's surface energy if that is less. The contact angle follows from it by the Young–Dupré equation.", "method": "r²SCAN+rVV10 with PAW at 450 eV, in the DFT code. The learned potential PET-MAD searched for the face's reconstruction and the film's placing, and DFT relaxed the lowest that it found, with the ceramic's lower half held and the film's outer layers rigid. There is no dipole correction. Each material's crystal and surface energy, and an insulator's band edges, were calculated once beforehand, and aren't among this design's timed runs.", "check_against_measurements": {"summary": "The work of adhesion was compared with published wetting, mostly read at second hand (Harding 1970, Ogino 1973, Li 1992, Gladkikh 2015, and others). Nearly all is of liquid drops, whose works were divided by 0.78, the median ratio of the liquids' measured tensions to the calculated surface energies. On 46 pairs, changes were 0.73 J/m² off, against 0.84 for predicting none, but changes of substrate alone were no better than predicting none, and Fe, Co and Ni on silica came out about 1 J/m² too low. So the least change is supported only for a change of metal. A single contact angle, fitted to all pairs, does better, at 0.60. Pairs that reacted in the laboratory were left out, though some are allowed here, such as Ti on MgO. The angle was not scored, and the height and the barrier are unchecked. Three pairs that were found later, on Y₂O₃ and BaTiO₃, were missed by 0.4 to 0.6 J/m², and leave those figures nearly as they are. Only 16 of the listed crystals were compared, so the rest are unchecked, as are films of Sb, Bi and compounds.", "properties": {"work of adhesion": {"bar": "missed, with an error in a change of 0.73 J/m² where at most 0.45 was allowed, and 73% of signs right where 80% were needed", "least_change_taken_as_resolved": "0.8 J/m²"}}, "failed": {"a work of adhesion's change between two substrates": "an error in a change of 0.68 J/m², against a bar of 0.45 and 0.60 for predicting no change"}}, "caution": "Some of these results are doubtful; see the notes after them.", "work_of_adhesion_J_per_m2": 2.56, "work_to_part_J_per_m2": 2.56, "work_to_part_before_sides_relax_J_per_m2": 3.6, "work_to_part_by_PET_MAD_J_per_m2": 2.05, "given_back_as_sides_relax_J_per_m2": {"film": 0.16, "ceramic": 0.88}, "contact_angle_degrees": 96, "metal_surface_energy_J_per_m2": 2.86, "ceramic_surface_energy_mean_of_both_faces_J_per_m2": 1.85, "first_layer_above_highest_ceramic_atom_angstrom": 1.38, "first_layer_to_nearest_ceramic_atom": {"Ta–O": {"least_angstrom": 2.06, "mean_angstrom": 2.2, "film_atoms": 11, "film_atoms_near_the_least": 11, "near_means_within_angstrom": 0.35}, "Ta–Zr": {"least_angstrom": 2.84, "mean_angstrom": 3.13, "film_atoms": 11, "film_atoms_near_the_least": 9, "near_means_within_angstrom": 0.35}}, "in_the_top_angstrom_of_a_cell_of_the_bare_face": "2 O and 1 Zr", "area_angstrom2": 80.5, "film_principal_strains": [-0.0042, -0.0425], "angle_as_laid_between_film_shortest_in_plane_bond_and_face_shortest_repeat_degrees": 9.6, "k_mesh": [5, 2, 1], "electron_barrier_with_HSE06_edges_eV": 1.02, "ceramic_HSE06_gap_on_its_mesh_eV": 5.23, "barrier_range_over_the_middle_atoms_eV": 0.58, "barrier_definition": "The bulk's HSE06 conduction edge, lined up on the electrostatic potential at the slab's middle atoms, less the slab's r²SCAN+rVV10 Fermi level. The range is the span of those atoms' line-ups. That span is between single sites of a thin, relaxed slab, and isn't the mean's error. In 173 test designs the innermost atoms alone moved the mean by at most about 0.25 eV.", "bulk_HSE06_and_r2SCAN_edges_seconds_on_16_CPUs": 103, "crystals": ["ZrO₂ is indexed in P21/c, with a = 5.131 Å, b = 5.232 Å, c = 5.290 Å, β = 99.2°, as DFT relaxed it."], "structure_relaxed_by_PET_MAD": {"cell_angstrom": [[0.0, 5.232, 0.0], [-15.392, 0.0, 0.0], [0.0, 0.0, 29.867]], "elements": ["O", "O", "O", "O", "O", "O", "Zr", "Zr", "Zr", "Zr", "Zr", "Zr", "O", "O", "O", "O", "O", "O", "O", "O", "O", "O", "O", "O", "Zr", "Zr", "Zr", "Zr", "Zr", "Zr", "O", "O", "O", "O", "O", "O", "O", "O", "O", "O", "O", "O", "Zr", "Zr", "Zr", "Zr", "Zr", "Zr", "O", "O", "O", "O", "O", "O", "O", "O", "O", "O", "O", "O", "Zr", "Zr", "Zr", "Zr", "Zr", "Zr", "O", "O", "O", "O", "O", "O", "Ta", "Ta", "Ta", "Ta", "Ta", "Ta", "Ta", "Ta", "Ta", "Ta", "Ta", "Ta", "Ta", "Ta", "Ta", "Ta", "Ta", "Ta", "Ta", "Ta", "Ta", "Ta", "Ta", "Ta", "Ta", "Ta", "Ta", "Ta", "Ta", "Ta", "Ta", "Ta", "Ta", "Ta", "Ta", "Ta", "Ta", "Ta", "Ta", "Ta", "Ta", "Ta", "Ta", "Ta"], "positions_angstrom": [[-8.759, 1.522, 5.5], [-3.629, 1.522, 5.5], [-13.89, 1.522, 5.5], [-6.431, 4.196, 5.853], [-1.3, 4.196, 5.853], [-11.561, 4.196, 5.853], [-9.981, 0.241, 6.418], [-4.851, 0.241, 6.418], [-15.112, 0.241, 6.418], [-7.605, 2.786, 6.655], [-2.474, 2.786, 6.655], [-12.736, 2.786, 6.655], [-6.096, 1.551, 7.164], [-0.965, 1.551, 7.164], [-11.226, 1.551, 7.164], [-9.188, 3.913, 7.59], [-4.058, 3.913, 7.59], [-14.319, 3.913, 7.59], [-8.831, 1.223, 8.071], [-3.7, 1.223, 8.071], [-13.962, 1.223, 8.071], [-6.849, 3.55, 8.598], [-1.718, 3.55, 8.598], [-11.979, 3.55, 8.598], [-5.176, 2.394, 9.004], [-0.045, 2.394, 9.004], [-10.307, 2.394, 9.004], [-8.047, 4.996, 9.369], [-2.917, 4.996, 9.369], [-13.178, 4.996, 9.369], [-6.39, 0.945, 9.763], [-1.259, 0.945, 9.763], [-11.52, 0.945, 9.763], [-9.638, 3.881, 10.402], [-4.507, 3.881, 10.402], [-14.768, 3.881, 10.402], [-9.178, 1.323, 10.69], [-4.046, 1.337, 10.741], [-14.292, 1.325, 10.72], [-7.264, 4.285, 11.26], [-2.14, 4.27, 11.272], [-12.361, 4.21, 11.252], [-5.611, 0.231, 11.654], [-0.5, 0.232, 11.633], [-10.746, 0.217, 11.631], [-8.459, 2.823, 12.001], [-3.394, 2.866, 12.064], [-13.617, 2.832, 12.033], [-6.79, 1.674, 12.442], [-1.732, 1.64, 12.471], [-12.061, 1.484, 12.641], [-10.062, 3.909, 12.998], [-4.909, 4.033, 13.088], [-15.108, 3.988, 12.954], [-9.614, 1.29, 13.281], [-4.438, 1.399, 13.467], [-14.716, 1.352, 13.39], [-7.647, 3.627, 13.843], [-2.491, 3.668, 13.895], [-12.729, 3.636, 13.908], [-6.069, 2.468, 14.366], [-0.883, 2.492, 14.271], [-11.08, 2.456, 14.29], [-8.923, 4.999, 14.557], [-3.653, 5.13, 14.659], [-13.912, 5.088, 14.567], [-7.416, 1.035, 14.996], [-1.972, 1.039, 15.268], [-12.285, 1.312, 15.68], [-4.803, 3.51, 15.834], [-15.418, 3.979, 15.446], [-10.628, 4.166, 15.7], [-7.745, 6.47, 16.982], [-6.452, 4.088, 17.283], [-4.977, 6.962, 17.326], [-10.6, 5.964, 17.096], [-9.198, 3.538, 17.3], [-13.408, 5.72, 17.346], [-12.026, 3.224, 17.153], [-16.222, 5.13, 17.052], [-14.9, 8.048, 17.22], [-19.082, 4.472, 17.443], [-17.642, 7.321, 17.156], [-7.147, 7.904, 19.601], [-5.735, 5.512, 19.632], [-4.335, 3.142, 19.661], [-9.934, 7.436, 19.596], [-8.524, 5.06, 19.587], [-12.717, 7.006, 19.598], [-11.314, 4.601, 19.559], [-15.528, 6.492, 19.584], [-14.129, 4.12, 19.61], [-18.303, 6.041, 19.636], [-16.899, 3.659, 19.562], [-7.826, 6.493, 22.036], [-6.427, 4.115, 22.036], [-5.027, 6.969, 22.036], [-10.624, 6.018, 22.036], [-9.225, 3.639, 22.036], [-13.423, 5.542, 22.036], [-12.024, 3.164, 22.036], [-16.221, 5.066, 22.036], [-14.822, 7.92, 22.036], [-19.02, 4.591, 22.036], [-17.621, 7.445, 22.036], [-7.126, 7.92, 24.367], [-5.727, 5.542, 24.367], [-4.328, 3.164, 24.367], [-9.925, 7.445, 24.367], [-8.526, 5.066, 24.367], [-12.723, 6.969, 24.367], [-11.324, 4.591, 24.367], [-15.522, 6.493, 24.367], [-14.123, 4.115, 24.367], [-18.32, 6.018, 24.367], [-16.921, 3.639, 24.367]]}, "structure_relaxed_by_DFT": {"cell_angstrom": [[0.0, 5.232, 0.0], [-15.392, 0.0, 0.0], [0.0, 0.0, 29.867]], "elements": ["O", "O", "O", "O", "O", "O", "Zr", "Zr", "Zr", "Zr", "Zr", "Zr", "O", "O", "O", "O", "O", "O", "O", "O", "O", "O", "O", "O", "Zr", "Zr", "Zr", "Zr", "Zr", "Zr", "O", "O", "O", "O", "O", "O", "O", "O", "O", "O", "O", "O", "Zr", "Zr", "Zr", "Zr", "Zr", "Zr", "O", "O", "O", "O", "O", "O", "O", "O", "O", "O", "O", "O", "Zr", "Zr", "Zr", "Zr", "Zr", "Zr", "O", "O", "O", "O", "O", "O", "Ta", "Ta", "Ta", "Ta", "Ta", "Ta", "Ta", "Ta", "Ta", "Ta", "Ta", "Ta", "Ta", "Ta", "Ta", "Ta", "Ta", "Ta", "Ta", "Ta", "Ta", "Ta", "Ta", "Ta", "Ta", "Ta", "Ta", "Ta", "Ta", "Ta", "Ta", "Ta", "Ta", "Ta", "Ta", "Ta", "Ta", "Ta", "Ta", "Ta", "Ta", "Ta", "Ta", "Ta"], "positions_angstrom": [[-8.759, 1.522, 5.5], [-3.629, 1.522, 5.5], [-13.89, 1.522, 5.5], [-6.431, 4.196, 5.853], [-1.3, 4.196, 5.853], [-11.561, 4.196, 5.853], [-9.981, 0.241, 6.418], [-4.851, 0.241, 6.418], [-15.112, 0.241, 6.418], [-7.605, 2.786, 6.655], [-2.474, 2.786, 6.655], [-12.736, 2.786, 6.655], [-6.096, 1.551, 7.164], [-0.965, 1.551, 7.164], [-11.226, 1.551, 7.164], [-9.188, 3.913, 7.59], [-4.058, 3.913, 7.59], [-14.319, 3.913, 7.59], [-8.831, 1.223, 8.071], [-3.7, 1.223, 8.071], [-13.962, 1.223, 8.071], [-6.849, 3.55, 8.598], [-1.718, 3.55, 8.598], [-11.979, 3.55, 8.598], [-5.176, 2.394, 9.004], [-0.045, 2.394, 9.004], [-10.307, 2.394, 9.004], [-8.047, 4.996, 9.369], [-2.917, 4.996, 9.369], [-13.178, 4.996, 9.369], [-6.39, 0.945, 9.763], [-1.259, 0.945, 9.763], [-11.52, 0.945, 9.763], [-9.638, 3.881, 10.402], [-4.507, 3.881, 10.402], [-14.768, 3.881, 10.402], [-9.188, 1.323, 10.666], [-4.048, 1.331, 10.712], [-14.295, 1.322, 10.703], [-7.255, 4.274, 11.226], [-2.126, 4.253, 11.234], [-12.346, 4.184, 11.222], [-5.606, 0.224, 11.666], [-0.501, 0.231, 11.657], [-10.741, 0.198, 11.646], [-8.443, 2.815, 12.003], [-3.374, 2.852, 12.064], [-13.607, 2.821, 12.053], [-6.806, 1.649, 12.411], [-1.753, 1.605, 12.477], [-12.089, 1.406, 12.677], [-10.04, 3.915, 12.986], [-4.889, 4.025, 13.053], [-15.073, 4.015, 12.932], [-9.598, 1.292, 13.261], [-4.451, 1.395, 13.445], [-14.735, 1.384, 13.385], [-7.614, 3.634, 13.805], [-2.45, 3.683, 13.842], [-12.701, 3.61, 13.894], [-6.045, 2.477, 14.366], [-0.849, 2.539, 14.306], [-11.045, 2.444, 14.309], [-8.884, 5.012, 14.545], [-3.601, 5.129, 14.614], [-13.797, 5.146, 14.525], [-7.347, 0.992, 14.973], [-1.951, 1.053, 15.237], [-12.249, 1.338, 15.674], [-4.847, 3.602, 15.795], [-15.331, 4.045, 15.41], [-10.618, 4.172, 15.69], [-7.749, 6.49, 16.98], [-6.472, 4.117, 17.228], [-4.987, 7.021, 17.278], [-10.563, 5.975, 17.044], [-9.171, 3.558, 17.239], [-13.402, 5.761, 17.308], [-12.037, 3.267, 17.123], [-16.246, 5.201, 17.009], [-14.9, 8.115, 17.168], [-19.09, 4.566, 17.394], [-17.65, 7.415, 17.119], [-7.165, 7.953, 19.568], [-5.748, 5.57, 19.573], [-4.346, 3.181, 19.613], [-9.949, 7.461, 19.533], [-8.533, 5.096, 19.532], [-12.729, 7.059, 19.558], [-11.331, 4.644, 19.51], [-15.532, 6.55, 19.537], [-14.146, 4.176, 19.555], [-18.303, 6.086, 19.584], [-16.918, 3.708, 19.53], [-7.835, 6.537, 21.924], [-6.436, 4.159, 21.924], [-5.037, 7.013, 21.924], [-10.634, 6.061, 21.924], [-9.235, 3.683, 21.924], [-13.432, 5.586, 21.924], [-12.033, 3.207, 21.924], [-16.231, 5.11, 21.924], [-14.832, 7.964, 21.924], [-19.03, 4.634, 21.924], [-17.63, 7.488, 21.924], [-7.136, 7.964, 24.254], [-5.736, 5.586, 24.254], [-4.337, 3.207, 24.254], [-9.934, 7.488, 24.254], [-8.535, 5.11, 24.254], [-12.733, 7.013, 24.254], [-11.334, 4.634, 24.254], [-15.531, 6.537, 24.254], [-14.132, 4.159, 24.254], [-18.33, 6.061, 24.254], [-16.93, 3.683, 24.254]]}, "notes_on_the_results": {"warnings": ["The ceramic's top, from which the height is taken, is at its highest O, and 0.26 Å above the bare face's. Of the atoms in its outer 1 Å, 3 of 6 O have risen by 0.15 to 0.47 Å, 2 of 6 O have sunk by 0.13 to 0.23 Å and 1 of 3 Zr has sunk by 0.10 Å. The rest have kept their heights within 0.1 Å."]}, "run_times": ["search of a film's placings with PET-MAD (116 atoms): 147 s on 16 vCPUs (AMD EPYC).", "r²SCAN+rVV10 relaxation of a slab, 5 runs (44 to 116 atoms): 63 to 494 s each on 16 vCPUs (AMD EPYC).", "r²SCAN+rVV10 levels of a slab (116 atoms): 129 s on 16 vCPUs (AMD EPYC)."]}